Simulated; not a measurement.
{"formula": "Nd2Zr2O7", "space_group": "Fd-3m", "property": "relaxed structure and ground state", "method": {"name": "LDA", "program": "our DFT code", "in_general": "The crystal is relaxed with density functional theory in our DFT code, a plane-wave PAW code, using LDA, the local density approximation, with spin. DFT starts from a learned potential's guess (PET-MAD or PET-OMat) where that lies near the starting structure, and from the starting structure too where the guess goes far. A few collinear magnetic orders are tried wherever a moment survives, and the relaxation keeps the starting symmetry unless such an order lowers it. All this is at 0 K, for perfectly ordered crystals, without zero-point energy, spin–orbit coupling, a Hubbard U or long-range dispersion forces.", "caveats": ["Holding 4f in the core can leave false steps in formation energy against La and Lu, which keep it in the valence. We haven't measured them in LDA. A frozen 4f shell overstates the lanthanides' contraction. In our r²SCAN tests against measured cells, insulators' volumes were typically 2% too large with Pr or Nd and 1 to 2% too small with Dy to Tm, against 0.5% too large with Y, La or Lu.", "Its PAW files were made for PBE, and in tests two programs' LDA formation energies typically differed by 0.01 eV per atom, and by 0.02 in oxides.", "Our PAW files hold the 4f electrons of Nd in the core, as those of a trivalent ion, so its 4f moments and levels are left out unless a method treats that shell by name."]}, "notes": ["Nd is calculated as trivalent, with its 4f electrons held in the core, so their moment and levels are left out. Its PAW file is pslibrary's, regenerated by Quantum ESPRESSO 7.5's atomic code with an added f projector that was set by agreement with VASP.", "Holding 4f in the core can leave false steps in formation energy against La and Lu, which keep it in the valence. We haven't measured them in LDA. A frozen 4f shell overstates the lanthanides' contraction. In our r²SCAN tests against measured cells, insulators' volumes were typically 2% too large with Pr or Nd and 1 to 2% too small with Dy to Tm, against 0.5% too large with Y, La or Lu."], "structure": {"origin_choice": 2, "cell": {"a": 10.56}, "sites": [["Nd", "16c", 0, 0, 0], ["Zr", "16d", 0.5, 0.5, 0.5], ["O", "8a", 0.125, 0.125, 0.125], ["O", "48f", 0.4141, 0.125, 0.125]], "relaxed_in": "LDA", "starting_structure": "a measured one from the Crystallography Open Database", "before_relaxation": {"space_group": "Fd-3m", "origin_choice": 2, "cell": {"a": 10.684}, "sites": [["Nd", "16c", 0, 0, 0], ["Zr", "16d", 0.5, 0.5, 0.5], ["O", "8a", 0.125, 0.125, 0.125], ["O", "48f", 0.4154, 0.125, 0.125]]}}, "values": {"volume_Å3_per_atom": 13.38, "density_g_per_cm3": 6.58, "formation_energy_eV_per_atom": -3.778, "band_gap_eV": 3.42, "least_direct_gap_eV": 3.42, "magnetic_order_without_4f_moments": "none"}, "measured": ["Measured at an unlisted temperature: a = 10.684 Å (Physica Status Solidi, Sectio B: Basic Research 101, 765, 1980; COD 1530978). The relaxed volume is 3.4% smaller. In the measured cell, the relaxed fractional coordinates put every atom within 0.02 Å of its measured place."], "notes_on_the_results": {"notes": ["Relaxed Nd₂Zr₂O₇: space group Fd-3m, 22 atoms in the primitive cell, 13.38 Å³ per atom, 6.58 g/cm³", "Neighbours: Nd has 8 O (2 at 2.29 and 6 at 2.55 Å). Zr has 6 O at 2.08 Å [ZrO₆ octahedron, angles 81 to 99°]. O1 has 4 Nd at 2.29 Å. O2 has 2 Zr at 2.08 Å (128° apart) and 2 Nd at 2.55 Å. The shortest Nd–Nd distance is 3.73 Å, Nd–Zr 3.73 Å and Zr–Zr 3.73 Å.", "Formation energy: −3.778 eV per atom, from double hcp Nd (space group P6_3/mmc), ω-Zr (space group P6/mmm; LDA puts this form 15 meV per atom lower than hcp Zr) and O₂ molecules.", "Magnetism: no moments survive from a start with parallel spins. Nd's 4f moment is left out, since its 4f electrons are held in the core.", "Band gap (LDA): 3.42 eV, direct, at Γ."]}, "run_times": {"this_calculation": ["The learned potential PET-OMat, first guess at the structure, which DFT may not use (22 atoms): 9 s on 4 vCPUs (AMD EPYC).", "Our DFT code, LDA single point, 2 runs (22 atoms): 7 s (3×3×3 k-mesh, spin-polarised) and 8 s (5×5×5 k-mesh) on 4 vCPUs (AMD EPYC).", "Our DFT code, LDA relaxation (22 atoms, 3×3×3 k-mesh, 5 steps): 34 s on 4 vCPUs (AMD EPYC).", "Our DFT code, LDA single point with band energies, 2 runs (22 atoms, 3×3×3 k-mesh): 6 s (bands at 5 k-points) and 10 s (bands at 20 k-points) on 4 vCPUs (AMD EPYC).", "Together these used 4.9 vCPU-minutes."]}}